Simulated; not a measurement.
{"formula": "Na2PbF6", "space_group": "P-31m", "property": "Bader charges", "method": {"name": "r²SCAN, with Bader's analysis of the density", "program": "our DFT code", "known_error": "In our tests on over 100 crystals, our DFT code's and VASP's mean charges of an element differed by 0.01 e in the median, and by about 0.3 e at most, in perchlorates, where our DFT code's match a calculation with all the electrons."}, "notes": ["A Bader charge is not an oxidation state: in a salt it's usually smaller, and in an alloy it also counts how the atoms share the space.", "Our own script averages the atoms' charges, and gives any maximum of the density on a bond between two like atoms of a non-metal or metalloid to those atoms.", "The values leave out spin–orbit coupling.", "The remaining notes are on the crystal's structure and ground state.", "The gap of a halide in r²SCAN is typically 25 to 35% too narrow, by our tests."], "structure": {"cell": {"a": 5.526, "c": 4.836}, "sites": [["Na", "2c", "1/3", "2/3", 0], ["Pb", "1b", 0, 0, 0.5], ["F", "6k", 0.3089, 0, 0.2543]], "relaxed_in": "r²SCAN", "starting_structure": "a calculated one, made by putting other elements into a structure from the Materials Project or the Crystallography Open Database and relaxing it with the learned potential PET-OMat"}, "values": {"mean_charges_e": {"Na": 0.91, "Pb": 2.53, "F": -0.72}, "mean_basin_volumes_Å3": {"Na": 8.0, "Pb": 12.9, "F": 16.4}}, "ground_state": {"method": "r²SCAN", "program": "our DFT code", "energy_above_hull_meV_per_atom": 0, "magnetic_order": "none"}, "run_times": {"this_property": ["Our DFT code, r²SCAN single point with Bader charges (9 atoms, 324 k-points): 8 s on 4 vCPUs (AMD EPYC)."]}}